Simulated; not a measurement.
{"step": "HCOOH* → COOH* + H*", "covered_by": "F*, 8 in the cell, or 7.1 a nm²", "face": "Mo(110)", "about": "Part of a network of reactions for the thermal atomic layer deposition of Mo on itself. The slab was cut from the crystal at rev-vdW-DF2's lattice (a = 3.149 Å), and is 6.7 Å thick, with its lowest 50% of atoms held. In rev-vdW-DF2's tests of this slab with Cl, CO and an adatom, a finer k-mesh than the energies' moved an energy of adsorption by up to 0.03 eV (1.5%), a wider cell (where the site was the same) by 0.02 eV (0.8%), and more held layers by 0.02 eV (0.9%), where the percentages are of those energies' mean size. ", "method": "Plane-wave PAW DFT in our DFT code. rev-vdW-DF2 made the structures and vibrations, from starts that learned potentials proposed, and r²SCAN+rVV10, optB88-vdW and RPBE are single points on those structures. optB88-vdW is close kin to rev-vdW-DF2, so their agreement shows little. RPBE has no dispersion, so it binds large fragments too weakly, to the slab and to each other. A star marks what is adsorbed. Energies are electronic, with no zero-point energy unless they say so. PET-MAD ran with D3 dispersion. The slab is Mo64, with its lowest 32 atoms held, in a cell of 1.12 nm² by 22.5 Å, with a dipole correction. Its k-mesh is 2×2 shifted for structures and 3×3 for energies, which are extrapolated from a Gaussian smearing of 0.2 eV. Each energy had a search for lower electronic states. rev-vdW-DF2's also tested for a magnet, and the other methods have spin only where it found one. In a bond or a structure the slab's atoms are marked (s) and the layer's (l), and z is from the slab's highest atom under the layer alone. Atoms count as bonded within 1.22 times the sum of their covalent radii plus 0.1 Å, and hollows of different stacking aren't told apart. Wavenumbers are with the slab held still, so by the reduced mass the stretch of a bond to one of its atoms is too low, by up to about half where that atom is much the lighter. The layer is held still too, so the stretch of a heavy atom's bond to one of its light atoms can be several times too low. The layer's copies are spectators, and whatever the equation names is added to them. Every structure has that same count, which stay whole on the slab but are arranged anew, and its energy is taken against the layer alone, as its own search arranged it, which needn't be the lowest way. What is added can squeeze the spectators into the rest of a small cell, which can cost more than on a wide face at this coverage. Only a metal atom that is added, bare or in a complex, may bond to spectators, and not if one of its ligands is their like. Any other bond to one counts as another species, and so as another step. Whether such a layer would form, or last at a process's temperature, isn't tested here. Each reactant and product is at its lowest found, in a cell of its own with the whole layer.", "the_layer_alone_in_rev-vdW-DF2": {"copies_by_their_bonds": {"F to 2 Mo": 8}}, "search": "The learned potential PET-MAD began 18 scans and 40 guesses with the bonds half made, tried tops in 64 further arrangements of the spectators, and refined the lowest. DFT tried 3 of its lowest paths, and a lower one may exist. Moves between sites, of the spectators too, are taken to be faster than the step.", "known_errors": ["Against 15 barriers of small molecules on Ru, Rh, Ir and NiAl, derived from measurements (three are those of functionals that match molecular beams, one of them RPBE), the mean absolute error was 0.41 eV (46% of the mean size) in rev-vdW-DF2, 0.50 (55%) in r²SCAN+rVV10, 0.35 (39%) in optB88-vdW and 0.16 (18%) in RPBE. On average rev-vdW-DF2 put the 7 from the gas 0.56 eV (77%) too low, the 5 splittings on the surface 0.29 eV (31%) too low and the 3 recombinations 0.28 eV (22%) too high. In rev-vdW-DF2, 29 differences between them of over 0.2 eV (0.87 on average) were 58% off, and 86% had the right sign. So rev-vdW-DF2 missed our pass mark (0.2 eV and 25%, with differences under 50% off and 85% right in sign). RPBE met it. Trends between faces are barely tested. No measured case had a halogen, a precursor or a large ligand, or was on Mo or a silicide.", "That check is of clean faces. Among spectators only two values were checked, water's binding among O on Ru and CO's barrier to burning among O on Rh (with 0.44 of a layer, against the measured 0.5), and the mean absolute error was 0.18 eV (20% of the mean size) in rev-vdW-DF2, 0.33 (37%) in r²SCAN+rVV10, 0.18 (21%) in optB88-vdW and 0.27 (30%) in RPBE. These are too few for a pass.", "A lower arrangement may exist. A fragment that is no step's reactant has seldom had such a start.", "Of 161 random states and tops on covered faces, a search twice as long from another seed found one lower by over 0.1 eV for 29 (18%), by 1.12 eV at most, and only a higher one for 25. It found one for 1 of the 2 that had none.", "In 14 random cases with no spin in the narrower cells, VASP's r²SCAN+rVV10 gave the saddles' heights over their two ends within 0.008 eV of this program's on average (1.0% of their mean size), and 0.04 eV at worst."], "outcome": "The top is a saddle that was converged on DFT's forces, with a negative curvature along its mode. DFT relaxations from its two sides gave the structures before and after it. Those could stop at 0.05 eV/Å, so either may be a shelf and no true minimum.", "top_above_the_reactants_eV": {"covered": {"rev-vdW-DF2": 0.52, "r²SCAN+rVV10": 0.49, "optB88-vdW": 0.59, "RPBE": 0.41, "range": "0.18 eV, 36% of their mean size (0.10 eV without RPBE)"}, "clean": {"rev-vdW-DF2": 0.42, "r²SCAN+rVV10": 0.41, "optB88-vdW": 0.49, "RPBE": 0.29}}, "top_above_the_free_molecule_eV": {"covered": {"rev-vdW-DF2": -0.84, "r²SCAN+rVV10": -1.39, "optB88-vdW": -0.74, "RPBE": 0.41, "range": "1.80 eV, 213% of their mean size (0.65 eV without RPBE)", "signs": "differ, but only by RPBE's"}, "clean": {"rev-vdW-DF2": -1.27, "r²SCAN+rVV10": -1.53, "optB88-vdW": -1.23, "RPBE": -0.38}}, "top_above_the_products_eV": {"covered": {"rev-vdW-DF2": 0.71, "r²SCAN+rVV10": 0.57, "optB88-vdW": 0.72, "RPBE": 0.84, "range": "0.27 eV, 38% of their mean size (0.15 eV without RPBE)"}, "clean": {"rev-vdW-DF2": 0.84, "r²SCAN+rVV10": 0.94, "optB88-vdW": 0.83, "RPBE": 0.79}}, "reaction_energy_eV": {"covered": {"rev-vdW-DF2": -0.19, "r²SCAN+rVV10": -0.08, "optB88-vdW": -0.13, "RPBE": -0.43, "range": "0.35 eV, 169% of their mean size (0.11 eV without RPBE)", "signs": "agree"}, "clean": {"rev-vdW-DF2": -0.42, "r²SCAN+rVV10": -0.53, "optB88-vdW": -0.34, "RPBE": -0.51}}, "rise_of_the_top_from_the_clean_face_eV": {"rev-vdW-DF2": 0.43, "r²SCAN+rVV10": 0.13, "optB88-vdW": 0.49, "RPBE": 0.79, "range": "0.66 eV, 143% of their mean size (0.36 eV without RPBE)", "signs": "agree"}, "rates": {"about": "By transition-state theory, at kT/h over the highest in free energy of the top and the two sides, with no tunnelling, diffusion or count of equivalent paths. Where two fragments meet, a constant is per site, and is to be multiplied by both coverages. The adsorbate's atoms vibrate harmonically on a rigid slab, with imaginary modes and those under 50 cm⁻¹ raised to that, which understates the entropy of what is loosely bound. They leave out the layer's own vibrations and the entropy of its arrangements.", "°C": [200, 300, 400], "forward": {"rev-vdW-DF2_zero_point_change_to_the_top_eV": -0.14, "rev-vdW-DF2_prefactor_over_the_top_at_300_°C_per_s": "1.5e+13", "log10_rate_constant_per_s": {"rev-vdW-DF2": [9.0, 9.8, 10.4], "r²SCAN+rVV10": [9.3, 10.0, 10.6], "optB88-vdW": [8.2, 9.2, 9.8], "RPBE": [10.2, 10.7, 11.2], "range": [2.0, 1.5, 1.4], "range_without_RPBE": [1.1, 0.8, 0.8]}}, "backward": {"rev-vdW-DF2_zero_point_change_to_the_top_eV": -0.02, "rev-vdW-DF2_prefactor_over_the_top_at_300_°C_per_s": "7.2e+12", "log10_rate_constant_per_s": {"rev-vdW-DF2": [5.5, 6.8, 7.7], "r²SCAN+rVV10": [6.9, 8.0, 8.7], "optB88-vdW": [5.3, 6.7, 7.6], "RPBE": [4.0, 5.6, 6.7], "range": [2.9, 2.4, 2.0], "range_without_RPBE": [1.6, 1.3, 1.1]}}, "from_the_gas": {"about": "Of an ideal gas that is trapped at every collision, and then either leaves or takes this step, on 15 sites a nm². It assumes a free way to where the path begins, which may be a ready hole in the layer, so the real chance may be orders of magnitude lower.", "collisions_per_site_and_s_at_10_Pa": [12000.0, 11000.0, 10000.0], "log10_chance_per_collision_if_the_way_in_is_free": {"rev-vdW-DF2": [0.0, 0.0, 0.0], "r²SCAN+rVV10": [0.0, 0.0, 0.0], "optB88-vdW": [0.0, 0.0, 0.0], "RPBE": [-8.3, -7.6, -7.0], "range": [8.3, 7.6, 7.0], "range_without_RPBE": [0.0, 0.0, 0.0]}}}, "in_rev-vdW-DF2": {"apart": {"HCOOH*": "O to 2 Mo; C to 2 Mo; O to 1 Mo", "H*": "H to 3 Mo", "COOH*": "O to 2 Mo; C to 3 Mo"}, "along_the_path": {"before": {"eV_against_the_top_on_the_structures_mesh": -0.02, "parting_C2–H3_Å": 1.25, "bonded": "O to 2 Mo; C to 2 Mo; H to 1 Mo"}, "top": {"eV_against_the_top_on_the_structures_mesh": 0.0, "parting_C2–H3_Å": 1.44, "bonded": "O to 2 Mo; C to 2 Mo; H to 1 Mo"}, "after": {"eV_against_the_top_on_the_structures_mesh": -0.68, "parting_C2–H3_Å": 2.84, "bonded": "O to 2 Mo; C to 2 Mo; H to 3 Mo"}}, "at_the_top": {"bonds_to_the_slab_Å": {"O1–Mo(s)": [2.18, 2.19], "C2–Mo(s)": [2.15, 2.55], "H3–Mo(s)": [1.81]}, "own_bonds_Å": {"O1–C2": 1.36, "C2–O4": 1.35, "O4–H5": 0.98}, "bader_charge_e": -0.82, "bader_charges_e": {"O1": -1.08, "C2": 0.84, "H3": -0.11, "O4": -1.06, "H5": 0.59}, "work_function_eV": {"the_layer_alone": 5.54, "with_it": 5.24}, "wavenumbers_cm-1": "544i 118 160 251 267 355 502 552 679 811 988 1166 1270 1688 3564", "to_the_nearest_spectators_Å": ["H3–F(l) 2.43", "H5–F(l) 2.54", "H5–F(l) 2.77"], "structure_Å": "O1 0.00 0.00 1.68; C2 1.35 0.17 1.71; H3 1.56 1.60 1.65; O4 1.86 -0.25 2.89; H5 2.84 -0.19 2.85; Mo(s) -0.85 1.21 0.07; Mo(s) 0.26 -1.34 -0.03; Mo(s) 2.10 1.19 -0.03; F(l) -0.43 2.98 1.48; F(l) 5.11 0.02 1.72; F(l) 3.68 -2.44 1.48"}}, "doubts": ["The barrier to getting through the layer from the gas has no estimate here, and may be what limits this step."], "run_times": ["a search for a fragment's layers with the learned potential PET-MAD (90 atoms): 5,253 s on 16 vCPUs (AMD EPYC).", "anneals by molecular dynamics, and relaxations with a learned potential, and not DFT (72 atoms): 98 s on one shared H100.", "relaxations with a learned potential, and not DFT (72 atoms): 1 s on one shared H100.", "rev-vdW-DF2 relaxation of a slab in our DFT code, 5 runs (72 atoms): 40 to 75 s each on 16 vCPUs (AMD EPYC).", "rev-vdW-DF2 single point on a slab in our DFT code, with a search for lower electronic states, 3 runs (72 to 77 atoms): 21 to 386 s each on 16 vCPUs (AMD EPYC).", "a search for a fragment's poses with the learned potential PET-MAD (69 atoms): 295 s on 16 vCPUs (AMD EPYC).", "a search for a step's saddles with the learned potential PET-MAD, 2 runs (69 to 77 atoms): 465 to 816 s each on 16 vCPUs (AMD EPYC).", "a search for a fragment's poses among spectators with the learned potential PET-MAD (77 atoms): 228 s on 16 vCPUs (AMD EPYC).", "rev-vdW-DF2 search for a saddle and its ends in our DFT code, with the learned potential PET-MAD choosing the steps (77 atoms): 824 s on 16 vCPUs (AMD EPYC).", "r²SCAN+rVV10 single point on a slab in our DFT code, with a search for lower electronic states, 2 runs (72 to 77 atoms): 111 to 291 s each on 16 vCPUs (AMD EPYC, Intel Xeon).", "optB88-vdW single point on a slab in our DFT code, with a search for lower electronic states, 2 runs (72 to 77 atoms): 48 to 49 s each on 16 vCPUs (AMD EPYC).", "RPBE single point on a slab in our DFT code, with a search for lower electronic states, 2 runs (72 to 77 atoms): 32 to 43 s each on 16 vCPUs (AMD EPYC).", "rev-vdW-DF2 force constants of an adsorbate by finite differences in our DFT code (77 atoms): 2,155 s on 16 vCPUs (Intel Xeon)."]}